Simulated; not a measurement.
{"formula": "ZnSnSb2", "space_group": "I-42d", "property": "point defect", "of": {"defect": "Li on Zn's site"}, "method": {"name": "HSE06 supercell at one k-point, with the atoms held where r²SCAN+rVV10 left them after a search in PBEsol, and corrected for its size", "program": "VASP 6.6.1, with our DFT code for the band gap and the permittivities, and pydefect 0.10.1 for the correction", "known_error": "Only two deep acceptors' levels were checked, which were 0.06 and 0.13 eV deeper than measured."}, "notes": ["Only the nearest neighbours are listed, so longer bonds may be left out.", "A shallow level's depth isn't the hybrid's own, since the model takes its mass and permittivity from the study in r²SCAN.", "The remaining notes are on the crystal's structure and ground state.", "With spin–orbit coupling a gap in r²SCAN+rVV10 is usually too narrow, so it needn't be nearer the real one than the gap without."], "caution": "Some of these results are doubtful; see the notes after them.", "structure": {"cell": {"a": 6.277, "c": 12.607}, "sites": [["Zn", "4a", 0, 0, 0], ["Sn", "4b", 0, 0, 0.5], ["Sb", "8d", 0.2234, 0.25, 0.125]], "relaxed_in": "r²SCAN+rVV10", "starting_structure": "a calculated one from the Materials Project"}, "values": {"host_band_gap_eV": 0.57, "stable_charges": [0, -1], "transition_levels": [{"charges": "0/-1", "above_valence_band_eV": 0.02, "below_conduction_band_eV": 0.56, "kind": "shallow acceptor"}]}, "ground_state": {"method": "r²SCAN+rVV10", "program": "our DFT code", "energy_above_hull_meV_per_atom": 0, "magnetic_order": "none"}, "notes_on_the_results": {"notes": ["Charges from +1 to −1 were calculated, in a supercell of 48 atoms whose images lie 11.8 Å apart. There, at one mean-value k-point, away from Γ, VASP relaxed six defect structures with PBEsol, and then, with r²SCAN+rVV10, the best at each charge that the defect held. A relaxation stops, often at its first step in the second functional, once it is predicted to gain under 4 meV more in the first or 8 meV in the second, and that gain is counted. One that runs out of steps may have up to 50 meV left. The size correction (after Kumagai and Oba) uses a static permittivity of 15.2 to 15.4 by axis, from our DFT code's perturbation theory with r²SCAN. That functional gives this crystal a direct gap of only 0.26 eV, so the permittivity is a rough one, from a coarse k-mesh that avoids the points of high symmetry.", "VASP then ran HSE06 on two of the defect's structures and on the perfect cell, with the atoms held. Those are the states that were stable in r²SCAN or might become so, and the hybrid hasn't tested any other charge. The valence-band top is the perfect cell's highest level, moved by r²SCAN's step from its k-point to the true top, and the gap of 0.6 eV is HSE06's by our DFT code. Spin–orbit coupling is left out, and may narrow that gap by up to a few tenths of an eV.", "As the Fermi level rises through the gap, the defect's charge goes from 0 to −1. (0/−1) is shallow: no deeper state of its hole was found, and a hydrogen-like model with a calculated band mass of 0.28 free-electron masses binds it by roughly 0.016 eV. No positive state was found to be stable in the gap.", "Counting from the valence-band top, the study from r²SCAN+rVV10's energies, in the same gap, has (0/−1) shallow, about 0.016 eV from the valence-band top by a hydrogen-like model.", "At a charge of −1, it has 4 Sb at 2.63 Å, where Zn had 4 Sb at 2.63 Å.", "The remaining notes are on the crystal's structure and ground state.", "In r²SCAN+rVV10, a gap as narrow as this crystal's is often half the real one, or less."]}, "run_times": {"this_property": ["Our DFT code, r²SCAN single point, 2 runs (8 atoms): 7 s (36 k-points) and 10 s (147 k-points) on 4 vCPUs (AMD EPYC).", "Our DFT code, r²SCAN single point with band energies, 5 runs (8 atoms): from 10 s (75 k-points, bands at 4 k-points) to 23 s (5×5×5 k-mesh, bands at 61 k-points) on 4 vCPUs (AMD EPYC), summing to 68 s.", "Our DFT code, HSE06 single point with band energies, 2 runs (8 atoms, 75 k-points, bands at 3 k-points): 73 s to 1.9 min each on 16 vCPUs (AMD EPYC).", "Our DFT code, r²SCAN DFPT permittivity and Born charges with their ground state (8 atoms, 32 k-points): 4.1 min on 4 vCPUs (AMD EPYC).", "Our DFT code, r²SCAN DFPT Γ-point phonons with their ground state (8 atoms, 32 k-points): 21 min on 4 vCPUs (AMD EPYC).", "pydefect, finite-size charge corrections, 6 runs: 2 s each on 4 vCPUs, summing to 12 s.", "Its runs, timed or not, include those on the perfect crystal, and the semilocal search for the defect's structures."]}}